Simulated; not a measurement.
{"formula": "Zr2Rh3Zn2", "space_group": "C2/m", "property": "electric field gradients and quadrupole couplings", "method": {"name": "r²SCAN", "program": "dft", "known_error": "In our tests on 74 crystals, 83 quadrupole couplings of various elements lay typically 10% from the measured ones, and within 25% four times in five, though small ones can be far off."}, "notes": ["The gradients are for atoms at rest. Vzz is the tensor's principal value of largest size. A coupling is the size of eQVzz/h, for the isotope's tabulated quadrupole moment Q (Stone, IAEA, INDC(NDS)-0833, 2021). A site's number counts its element's sites in the structure's order."], "caution": "Some of these results are doubtful; see the notes after them.", "structure": {"cell": {"a": 7.894, "b": 4.519, "c": 7.476, "beta": 121.08}, "sites": [["Zr", "4i", 0.2488, 0, 0.8292], ["Rh", "2a", 0, 0, 0], ["Rh", "4i", 0.461, 0, 0.2602], ["Zn", "4i", 0.1987, 0, 0.3985]], "relaxed_in": "r²SCAN", "starting_structure": "a calculated one from the Alexandria database"}, "values": {"sites": {"Zr": {"Vzz_1e21_V_per_m2": 7.0, "asymmetry": 0.2, "isotope": "91Zr", "quadrupole_coupling_size_MHz": 29.8, "highest_NQR_line_MHz": 8.87}, "Rh1": {"Vzz_1e21_V_per_m2": -6.69, "asymmetry": 0.16}, "Rh2": {"Vzz_1e21_V_per_m2": 2.44, "asymmetry": 0.11}, "Zn": {"Vzz_1e21_V_per_m2": -5.7, "asymmetry": 0.49, "Vzz_axis": "at 18° to its shortest bond (to Rh)", "isotope": "67Zn", "quadrupole_coupling_size_MHz": 16.8, "highest_NQR_line_MHz": 4.83}}}, "ground_state": {"method": "r²SCAN", "program": "dft", "energy_above_hull_meV_per_atom": 76, "magnetic_order": "none"}, "notes_on_the_results": {"notes": ["At Zr, Rh1 and Rh2, a coarser mesh of k-points may change the gradient by up to a quarter, or by 0.04 × 10²¹ V/m² where it is small."]}, "run_times": {"this_property": ["r²SCAN single point with electric field gradients, 2 runs (7 atoms): 21 s (1,728 k-points) and 39 s (3,564 k-points) on 16 vCPUs (AMD EPYC)."]}}